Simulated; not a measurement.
{"formula": "CsCeNiS3", "space_group": "Cmcm", "property": "altermagnetism and spin splitting", "method": {"name": "r²SCAN+rVV10", "program": "dft", "known_error": "Its classing of a given order agreed with a second analysis for all 137 antiferromagnets in our tests, so it is as sure as the calculated order and structure."}, "notes": ["These values belong to the calculated collinear order, which may well not be the real one, and another order would have others.", "The remaining notes are on the crystal's structure and ground state.", "r²SCAN leaves the 4f electron of trivalent Ce at the Fermi level, which can make an insulator a metal. A partly filled 4f shell has several states in r²SCAN, and a calculation can end in one that is up to 0.1 eV per atom above the lowest.", "r²SCAN's large moments can open a gap in a chalcogenide or pnictide of Fe, Co or Ni that is really a metal, as FeSe is, though a real gap may also be over twice as wide.", "r²SCAN+rVV10 can choose the wrong magnetic order, or give one to a crystal that really has none."], "caution": "The crystal's structure or ground state is in some doubt; see the notes after the results.", "structure": {"cell": {"a": 4.032, "b": 14.799, "c": 10.557}, "sites": [["Cs", "4c", 0, 0.2627, 0.25], ["Ce", "4a", 0, 0, 0], ["Ni", "4c", 0, 0.5365, 0.25], ["S", "4c", 0, 0.9582, 0.25], ["S", "8f", 0, 0.3838, 0.5654]], "relaxed_in": "r²SCAN+rVV10", "starting_structure": "a calculated one from the Alexandria database"}, "values": {"is_altermagnet": false, "largest_spin_moment_within_a_sphere_μB": 0.87}, "ground_state": {"method": "r²SCAN+rVV10", "program": "dft", "energy_above_hull_meV_per_atom": 18, "magnetic_order": "antiferromagnetic", "kind_of_order_is_decided_in_this_method": false}, "notes_on_the_results": {"notes": ["In the calculated order, spins are opposed in all of the Ni–Ni pairs at 4.03 Å and in all at 5.39 Å. The real crystal's pattern can be another.", "It isn't an altermagnet, since a translation takes one spin's atoms to the other's, which makes the two spins' bands the same at every k-point. None of the orders that were searched is one.", "The remaining notes are on the crystal's structure and ground state.", "Its Ce comes out tetravalent, with no moment, which is doubtful in a compound without N, O, F or Cl: in our tests Ce was trivalent in all 30 such compounds that had a gap and a measured structure, though most of their formulas ask for that. So the real crystal, if it exists, may have moments on Ce, and then a narrower gap or none, whatever the method's usual error."]}}